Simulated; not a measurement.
{"formula": "TiNbRu", "space_group": "Cmcm", "property": "Bader charges", "method": {"name": "r²SCAN, with Bader's analysis of the density", "program": "our DFT code", "known_error": "In our tests on over 100 crystals, our DFT code's and VASP's mean charges of an element differed by 0.01 e in the median, and by about 0.3 e at most, in perchlorates, where our DFT code's match a calculation with all the electrons."}, "notes": ["A Bader charge is not an oxidation state: in a salt it's usually smaller, and in an alloy it also counts how the atoms share the space.", "Our own script averages the atoms' charges, and gives any maximum of the density on a bond between two like atoms of a non-metal or metalloid to those atoms.", "Electrons between the atoms, as in an electride, count as an atom's unless the density has a maximum there."], "values": {"mean_charges_e": {"Ti": 1.34, "Nb": 0.25, "Ru": -1.59}, "mean_basin_volumes_Å3": {"Ti": 9.9, "Nb": 16.2, "Ru": 20.9}}, "structure": {"cell": {"a": 3.139, "b": 13.642, "c": 4.397}, "sites": [["Ti", "4c", 0, 0.077, 0.25], ["Nb", "4c", 0, 0.7552, 0.25], ["Ru", "4c", 0, 0.4195, 0.25]], "relaxed_in": "r²SCAN", "starting_structure": "a calculated one from the Alexandria database"}, "ground_state": {"method": "r²SCAN", "program": "our DFT code", "energy_above_hull_meV_per_atom": 34, "magnetic_order": "none"}, "run_times": {"this_property": ["Our DFT code, r²SCAN single point with Bader charges (6 atoms, 972 k-points): 30 s on 4 vCPUs (AMD EPYC)."]}}